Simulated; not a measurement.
{"formula": "Ti2FeAu", "space_group": "P4/mmm", "property": "plasma frequency and Fermi velocity", "method": {"name": "r²SCAN", "program": "The DFT code and BoltzTraP2 26.3.1", "known_error": "In our tests on 28 metals, its plasma frequencies missed the measured ones by 13% in the median and were mostly too high, most of all in the magnets Fe and FeSn, at 1.7 and 2.6 times the measured."}, "notes": ["BoltzTraP2 interpolated the bands from 396 irreducible k-points. The sums over the Fermi surface are at 300 K, without spin–orbit coupling. The plasma frequency is Drude's, unscreened. All electrons are taken to have one mean free path λ, which isn't calculated. Correlations that make electrons heavier are left out.", "These are the figures of the magnetic order that is given, and can change much with that order.", "The remaining notes are on the crystal's structure and ground state.", "r²SCAN puts the magnetic metals Cr, Fe and Co too low in energy beside many of their compounds, so one that has been made can seem unstable, most of all where that element is among its competing phases.", "r²SCAN can give a metal moments that are too large, or that the real one lacks, and can choose the wrong order."], "caution": "The crystal's structure or ground state is in some doubt; see the notes after the results.", "values": {"plasma_frequency_eV": 4.53, "rms_fermi_velocity_1e5_m_per_s": 4.19, "resistivity_times_mean_free_path_1e-16_ohm_m2": 10.6, "lowest_plasma_frequency_eV": 2.64, "highest_plasma_frequency_eV": 5.23, "resistivity_times_mean_free_path_along_best_axis_1e-16_ohm_m2": 8.14, "resistivity_times_mean_free_path_along_worst_axis_1e-16_ohm_m2": 26.4}, "structure": {"cell": {"a": 3.074, "c": 6.486}, "sites": [["Ti", "2g", 0, 0, 0.2202], ["Fe", "1c", 0.5, 0.5, 0], ["Au", "1d", 0.5, 0.5, 0.5]], "relaxed_in": "r²SCAN", "starting_structure": "a calculated one from the Alexandria database"}, "ground_state": {"method": "r²SCAN", "program": "dft", "energy_above_hull_meV_per_atom": 33, "magnetic_order": "antiferromagnetic"}, "notes_on_the_results": {"notes": ["The plasma frequency is 5.23 eV in the ab plane and 2.64 along c, with a root mean square of 4.53. On their own k-mesh, these sums have 0.69 states per eV and atom at the Fermi level.", "The resistivity times λ is 8.14 × 10⁻¹⁶ Ω m² in the ab plane and 26.4 along c, with a harmonic mean of 10.6.", "The remaining notes are on the crystal's structure and ground state.", "Against the structure on which the magnetic orders were first compared, the lowest one's relaxation strains the crystal by up to 2.0%."]}, "run_times": {"this_property": ["r²SCAN single point with band energies, 5 runs (8 atoms, 1,734 k-points, spin-polarised): from 24 s (bands at 77 k-points) to 55 s (bands at 180 k-points) on 16 vCPUs, summing to 2.9 min.", "BoltzTraP2, band interpolation and Boltzmann transport, 3 runs (8 atoms, 14 bands): from 9 s (77 irreducible k-points) to 10 s (180 irreducible k-points) on 4 vCPUs, summing to 28 s.", "Together these used 47 vCPU-minutes."]}}